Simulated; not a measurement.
{"formula": "Ba3Rh3Sn", "space_group": "Cmcm", "property": "Mössbauer parameters", "of": {"nucleus": "119Sn"}, "method": {"name": "r²SCAN", "program": "dft", "known_error": "In our tests its isomer shifts missed 27 measured ones by 0.12 mm/s on average, and its splittings were typically a quarter off, and too large for tin(II)."}, "notes": ["The parameters are for atoms at rest. Velocities are for the γ ray of 23.87 keV. The splitting has the sign of eQVzz, for the excited level's tabulated quadrupole moment Q of −132 mb (Stone, IAEA, INDC(NDS)-0833, 2021).", "The isomer shift is against CaSnO₃ or SnO₂, from the density at the nucleus by a straight line that is fitted to the measured shifts of 27 sites. How well it ranks similar crystals hasn't been tested.", "Spin–orbit coupling is left out, which can move the gradients at and beside Sn. In our tests it moved some heavy elements' by next to nothing, and Bi's in Bi₂Se₃ by over half."], "structure": {"cell": {"a": 4.493, "b": 11.769, "c": 14.553}, "sites": [["Ba", "4c", 0, 0.0034, 0.25], ["Ba", "8f", 0, 0.278, 0.6098], ["Rh", "4c", 0, 0.3252, 0.25], ["Rh", "8f", 0, 0.4372, 0.0868], ["Sn", "4a", 0, 0, 0]], "relaxed_in": "r²SCAN", "starting_structure": "a calculated one from the Alexandria database"}, "values": {"sites": {"Sn": {"isomer_shift_mm_per_s": 1.81, "quadrupole_splitting_mm_per_s": -1.2, "Vzz_1e21_V_per_m2": 14.3, "asymmetry": 0.33, "Vzz_axis": "at 89° to its shortest bond (to Rh)"}}}, "ground_state": {"method": "r²SCAN", "program": "dft", "energy_above_hull_meV_per_atom": 15, "magnetic_order": "none"}, "notes_on_the_results": {"notes": ["By Löwdin's projections, Sn's valence shell holds 1.34 s and 2.69 p electrons, of which the p orbital along the axis of Vzz holds 0.87 electrons, and the two across it 0.91 each on average. These counts move charge from anions to cations, so they compare only between sites with like neighbours, and to about 0.03 electron. In our tests an imbalance of under 0.2 electron followed the gradient poorly. In a few test crystals an s electron was worth about +3.6 mm/s of shift, and a p electron −0.4."]}, "run_times": {"this_property": ["r²SCAN single point with electric field gradients, 2 runs (14 atoms): 10 s (288 k-points) and 24 s (480 k-points) on 16 vCPUs (AMD EPYC).", "r²SCAN single point (14 atoms, 288 k-points): 25 s on 16 vCPUs (AMD EPYC).", "Together these used 16 vCPU-minutes."]}}